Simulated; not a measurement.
{"formula": "C8H10K4O13", "space_group": "C2", "property": "electric field gradients and quadrupole couplings", "method": {"name": "r²SCAN+rVV10", "program": "dft", "known_error": "In our tests on 74 crystals, 83 quadrupole couplings of various elements lay typically 10% from the measured ones, and within 25% four times in five, though small ones can be far off."}, "notes": ["The gradients are for atoms at rest. Vzz is the tensor's principal value of largest size. A coupling is the size of eQVzz/h, for the isotope's tabulated quadrupole moment Q (Stone, IAEA, INDC(NDS)-0833, 2021). A site's number counts its element's sites in the structure's order.", "Our tests had no ²H. Where water or a CH₃, NH₃ or NH₄ group turns, a measured coupling is an average, and can be far smaller.", "The remaining notes are on the crystal's structure and ground state.", "The gap in r²SCAN+rVV10 is typically 20 to 30% too narrow, by our tests."], "caution": "Some of these results are doubtful; see the notes after them.", "values": {"sites": {"K1": {"Vzz_1e21_V_per_m2": -1.56, "asymmetry": 0.72, "Vzz_axis": "at 46° to its shortest bond (to O)", "isotope": "39K", "quadrupole_coupling_size_MHz": 2.27, "highest_NQR_line_MHz": 1.23}, "K2": {"Vzz_1e21_V_per_m2": -1.66, "asymmetry": 0.59, "Vzz_axis": "at 37° to its shortest bond (to O)", "isotope": "39K", "quadrupole_coupling_size_MHz": 2.43, "highest_NQR_line_MHz": 1.28}, "H1": {"Vzz_1e21_V_per_m2": 3.45, "asymmetry": 0.12, "isotope": "2H", "quadrupole_coupling_size_MHz": 0.238, "highest_NQR_line_MHz": 0.186}, "H2": {"Vzz_1e21_V_per_m2": 2.64, "asymmetry": 0.06, "isotope": "2H", "quadrupole_coupling_size_MHz": 0.182, "highest_NQR_line_MHz": 0.14}, "H3": {"Vzz_1e21_V_per_m2": 3.46, "asymmetry": 0.12, "isotope": "2H", "quadrupole_coupling_size_MHz": 0.239, "highest_NQR_line_MHz": 0.187}, "H4": {"Vzz_1e21_V_per_m2": 2.56, "asymmetry": 0.08, "isotope": "2H", "quadrupole_coupling_size_MHz": 0.177, "highest_NQR_line_MHz": 0.136}, "H5": {"Vzz_1e21_V_per_m2": 3.24, "asymmetry": 0.17, "isotope": "2H", "quadrupole_coupling_size_MHz": 0.224, "highest_NQR_line_MHz": 0.178}, "C1": {"Vzz_1e21_V_per_m2": 4.13, "asymmetry": 0.37}, "C2": {"Vzz_1e21_V_per_m2": 3.33, "asymmetry": 0.27}, "C3": {"Vzz_1e21_V_per_m2": 3.17, "asymmetry": 0.29}, "C4": {"Vzz_1e21_V_per_m2": 4.02, "asymmetry": 0.23}, "O1": {"Vzz_1e21_V_per_m2": -12.9, "asymmetry": 0.85, "isotope": "17O", "quadrupole_coupling_size_MHz": 7.98, "highest_NQR_line_MHz": 2.16}, "O2": {"Vzz_1e21_V_per_m2": -13.2, "asymmetry": 0.44, "isotope": "17O", "quadrupole_coupling_size_MHz": 8.14, "highest_NQR_line_MHz": 2.36}, "O3": {"Vzz_1e21_V_per_m2": 16.2, "asymmetry": 0.98, "isotope": "17O", "quadrupole_coupling_size_MHz": 10.0, "highest_NQR_line_MHz": 2.66}, "O4": {"Vzz_1e21_V_per_m2": -12.1, "asymmetry": 0.66, "isotope": "17O", "quadrupole_coupling_size_MHz": 7.48, "highest_NQR_line_MHz": 2.09}, "O5": {"Vzz_1e21_V_per_m2": -12.3, "asymmetry": 0.56, "isotope": "17O", "quadrupole_coupling_size_MHz": 7.6, "highest_NQR_line_MHz": 2.16}, "O6": {"Vzz_1e21_V_per_m2": -13.2, "asymmetry": 0.39, "isotope": "17O", "quadrupole_coupling_size_MHz": 8.15, "highest_NQR_line_MHz": 2.38}, "O7": {"Vzz_1e21_V_per_m2": 15.9, "asymmetry": 0.99, "isotope": "17O", "quadrupole_coupling_size_MHz": 9.85, "highest_NQR_line_MHz": 2.61}}}, "structure": {"cell": {"a": 15.364, "b": 4.975, "c": 12.489, "beta": 127.84}, "sites": [["K", "4c", 0.1203, 0, 0.3873], ["K", "4c", 0.16, 0.4742, 0.1581], ["H", "4c", 0.0266, 0.9735, 0.9642], ["H", "4c", 0.0163, 0.4726, 0.599], ["H", "4c", 0.1123, 0.9523, 0.6303], ["H", "4c", 0.1424, 0.2594, 0.8114], ["H", "4c", 0.2048, 0.947, 0.0246], ["C", "4c", 0.0582, 0.5706, 0.8336], ["C", "4c", 0.0948, 0.5778, 0.669], ["C", "4c", 0.1417, 0.4799, 0.8114], ["C", "4c", 0.1687, 0.5019, 0.6299], ["O", "2a", 0, 0.0955, 0], ["O", "4c", 0.0379, 0.4811, 0.2478], ["O", "4c", 0.0762, 0.8583, 0.6625], ["O", "4c", 0.0896, 0.7352, 0.9283], ["O", "4c", 0.1816, 0.2556, 0.6205], ["O", "4c", 0.2108, 0.6902, 0.6089], ["O", "4c", 0.2485, 0.5857, 0.9072]], "relaxed_in": "r²SCAN+rVV10", "starting_structure": "a measured one from the Crystallography Open Database"}, "ground_state": {"method": "r²SCAN+rVV10", "program": "dft", "energy_above_hull_meV_per_atom": 124, "magnetic_order": "none"}, "notes_on_the_results": {"notes": ["Where the asymmetry is near 1, Vzz's sign and axis say little."]}, "run_times": {"this_property": ["r²SCAN+rVV10 single point with electric field gradients (35 atoms, 108 k-points): 22 s on 16 vCPUs (AMD EPYC)."]}}